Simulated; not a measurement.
{"material": "amorphous Zn₇₅Si₁₄Ga₁₁ oxide", "family": "amorphous oxide semiconductors", "design": {"base": "Zn", "second": "Ga", "second_percent": 11, "third": "Si", "third_percent": 14, "fourth": null, "fourth_percent": 0}, "nominal_atomic_percent": {"Ga": 5.01, "O": 54.44, "Si": 6.38, "Zn": 34.17}, "method": "One cell of this glass, which learned potentials quenched from the melt and DFT then relaxed. One cell's values scatter about the glass's. Springs kept the hot anions from pairing. So fast a quench leaves more disorder than a real glass has, and the composition may really crystallise or unmix. VASP then calculated the cells in r²SCAN+rVV10 at one k-point, without spin. A cell counts as relaxed if no force is over 0.15 eV/Å. A learned potential proposes how the ions follow a strain or a field, and directions in which it slides are pinned. That can leave one cell's modulus a fifth too high. The moduli are Voigt's averages, an upper bound. Neighbours are counted within 1.32 times the cation's usual distance to its three nearest anions, and their means are over the cations. The mean bond length averages each kind of bond's median. The formation energy is from the elements' crystals and molecules, whose runs had their own cutoff and k-meshes, with no correction. The electrons' responses are plain r²SCAN's. The spectrum is of independent electrons on a finer mesh, with the empty bands raised by HSE06's shift. Tauc's line is fitted where α is 30,000 to 200,000 per cm, and no gap is given where it ends well below the cells' lowest transitions. The index is at 633 nm, from ε∞ in a finite field, with that spectrum's dispersion.", "check_against_measurements": {"summary": "Against measurements on dense films and bulk glasses of oxides and oxynitrides, this method's mean error, and its root-mean-square error in a change, were: density 1% low and 5% (45 cases); Young's modulus 18% low and 21% (29 cases); index 1% high and 3% (34 cases); dielectric constant κ 3% low and 37% (76 cases); Tauc gap 13% low and 23% (31 cases, and 1 with no value). Over amorphous materials of all sorts, they were 1% high and 2% for 50 bond lengths, and 1% high and 13% for 53 coordination numbers. No formation energy or thermal conductivity was compared.", "properties": {"density": {"bar": "met", "least_change_taken_as_resolved": "12%"}, "Young's modulus": {"bar": "missed, with an error in a change of 21% (23% among films), against a bar of 11% and 64% for predicting no change", "least_change_taken_as_resolved": "26%"}, "refractive index": {"bar": "missed, with an error in a change of 4.1% among films, against a bar of 3.5% and 19% for predicting no change", "least_change_taken_as_resolved": "7%"}, "dielectric constant κ": {"bar": "missed, with an error in a change of 37% (45% among films), against a bar of 15% and 90% for predicting no change", "least_change_taken_as_resolved": "57%"}, "mean bond length": {"bar": "missed, with an error in a change of 2.7% among films, against a bar of 2% and 22% for predicting no change", "least_change_taken_as_resolved": "4%"}, "mean coordination number": {"bar": "missed, with an error in a change of 13% (15% among films), against a bar of 10% and 69% for predicting no change", "least_change_taken_as_resolved": "17%"}}}, "atoms_in_the_cell": {"Ga": 4, "O": 54, "Si": 7, "Zn": 34}, "density_g_per_cm3": 4.767, "youngs_modulus_gpa": 78.411, "mean_coordination": 4.111, "mean_bond_length_angstrom": 1.917, "formation_energy_ev_per_atom": -1.885, "bulk_modulus_gpa": 79.904, "shear_modulus_gpa": 29.336, "failures": [], "structure_from_the_learned_potential": {"cubic_cell_side_angstrom": 10.768, "positions_angstrom": {"Ga": [[0.383, 8.409, 7.984], [7.4, 6.001, 3.669], [2.817, 8.595, 0.826], [10.587, 10.42, 1.74]], "O": [[6.14, 2.555, 2.793], [4.082, 4.767, 8.85], [9.941, 3.948, 7.217], [1.019, 6.68, 8.055], [7.433, 7.574, 2.585], [3.27, 2.576, 0.671], [0.32, 1.459, 7.925], [1.061, 5.059, 5.122], [1.673, 5.318, 0.754], [1.961, 9.424, 7.732], [2.658, 0.375, 5.653], [3.073, 3.892, 3.606], [10.056, 8.858, 6.602], [7.67, 7.475, 10.243], [9.207, 1.094, 1.963], [8.54, 0.076, 9.702], [0.344, 0.32, 3.497], [6.056, 1.977, 8.543], [4.766, 5.262, 1.214], [5.097, 10.299, 5.475], [10.589, 9.01, 9.587], [5.569, 6.966, 8.68], [0.523, 0.665, 0.319], [8.786, 9.183, 4.214], [6.502, 4.014, 6.581], [5.683, 5.634, 4.065], [7.033, 5.033, 9.552], [5.656, 0.605, 0.598], [9.682, 2.826, 9.592], [10.7, 6.111, 2.658], [9.233, 9.109, 1.537], [9.909, 5.554, 0.205], [8.609, 6.095, 5.061], [9.246, 3.338, 4.356], [3.136, 1.411, 8.915], [7.476, 2.854, 0.394], [3.535, 5.074, 5.916], [4.765, 2.133, 5.475], [1.417, 8.802, 4.551], [8.138, 6.526, 7.729], [2.988, 7.402, 10.152], [4.244, 8.0, 6.471], [2.796, 6.47, 3.664], [4.269, 8.296, 1.942], [3.367, 10.055, 10.631], [0.049, 3.541, 1.863], [1.375, 9.073, 1.882], [6.875, 8.842, 6.357], [6.933, 10.152, 2.732], [7.655, 1.23, 5.435], [5.0, 9.851, 8.159], [3.834, 0.551, 3.362], [7.884, 5.049, 2.169], [1.259, 3.892, 8.672]], "Si": [[10.682, 3.001, 8.318], [0.178, 5.085, 1.397], [7.126, 6.572, 8.981], [8.124, 9.03, 2.746], [4.089, 0.768, 4.993], [2.604, 5.115, 4.561], [5.35, 9.191, 6.722]], "Zn": [[1.212, 7.476, 3.163], [4.891, 0.615, 9.474], [8.733, 9.044, 10.177], [7.22, 10.263, 4.964], [10.412, 0.185, 9.27], [2.151, 10.318, 3.467], [10.095, 5.017, 4.201], [10.078, 2.23, 0.634], [4.542, 1.777, 1.917], [0.796, 5.136, 7.0], [2.382, 0.953, 10.744], [6.443, 1.948, 6.661], [10.506, 9.744, 4.959], [2.096, 0.692, 7.474], [7.546, 2.574, 4.082], [3.02, 3.267, 9.365], [4.343, 6.154, 7.282], [8.373, 6.57, 1.062], [8.511, 7.768, 6.248], [3.074, 4.225, 1.7], [6.327, 4.081, 1.493], [8.266, 4.792, 6.618], [1.494, 6.046, 9.756], [7.3, 1.239, 1.635], [7.501, 1.575, 9.717], [2.593, 8.837, 5.974], [10.236, 2.064, 3.429], [5.801, 3.912, 8.467], [5.322, 9.793, 1.609], [5.083, 4.052, 5.066], [8.574, 4.25, 10.386], [4.519, 6.1, 10.265], [4.575, 6.572, 2.776], [3.426, 8.942, 8.943]]}}, "structure_relaxed_by_dft": {"cubic_cell_side_angstrom": 10.746, "positions_angstrom": {"Ga": [[0.392, 8.387, 7.983], [7.386, 5.992, 3.673], [2.804, 8.566, 0.816], [10.565, 10.385, 1.727]], "O": [[6.122, 2.564, 2.814], [4.054, 4.777, 8.833], [9.918, 3.951, 7.195], [1.063, 6.669, 8.008], [7.384, 7.565, 2.59], [3.27, 2.58, 0.651], [0.322, 1.463, 7.899], [1.046, 5.038, 5.086], [1.677, 5.326, 0.758], [1.962, 9.422, 7.725], [2.641, 0.37, 5.616], [3.07, 3.855, 3.591], [10.04, 8.866, 6.607], [7.636, 7.47, 10.246], [9.185, 1.082, 1.95], [8.523, 0.073, 9.654], [0.349, 0.32, 3.488], [6.033, 1.981, 8.542], [4.766, 5.258, 1.215], [5.084, 10.268, 5.462], [10.57, 8.978, 9.594], [5.562, 6.965, 8.651], [0.523, 0.663, 0.305], [8.792, 9.153, 4.205], [6.483, 4.007, 6.568], [5.669, 5.617, 4.069], [7.002, 5.031, 9.542], [5.648, 0.604, 0.615], [9.634, 2.821, 9.563], [10.655, 6.114, 2.632], [9.194, 9.078, 1.527], [9.889, 5.546, 0.18], [8.602, 6.089, 5.064], [9.227, 3.329, 4.348], [3.133, 1.403, 8.886], [7.447, 2.855, 0.402], [3.515, 5.045, 5.901], [4.752, 2.121, 5.462], [1.417, 8.773, 4.539], [8.153, 6.518, 7.741], [2.992, 7.378, 10.118], [4.228, 7.97, 6.459], [2.785, 6.436, 3.639], [4.244, 8.283, 1.96], [3.371, 10.038, 10.615], [0.054, 3.535, 1.847], [1.357, 9.053, 1.869], [6.865, 8.799, 6.33], [6.915, 10.143, 2.764], [7.647, 1.229, 5.453], [5.009, 9.83, 8.143], [3.844, 0.526, 3.332], [7.896, 5.041, 2.172], [1.244, 3.895, 8.68]], "Si": [[10.65, 3.0, 8.299], [0.175, 5.083, 1.377], [7.114, 6.571, 8.971], [8.098, 9.011, 2.75], [4.083, 0.754, 4.967], [2.593, 5.084, 4.543], [5.344, 9.157, 6.706]], "Zn": [[1.202, 7.453, 3.155], [4.887, 0.607, 9.473], [8.702, 9.03, 10.164], [7.224, 10.245, 4.965], [10.399, 0.173, 9.229], [2.151, 10.287, 3.447], [10.062, 5.006, 4.169], [10.054, 2.221, 0.62], [4.537, 1.793, 1.911], [0.784, 5.137, 6.96], [2.374, 0.951, 10.711], [6.415, 1.936, 6.666], [10.502, 9.741, 4.959], [2.096, 0.7, 7.44], [7.523, 2.577, 4.104], [3.022, 3.254, 9.343], [4.306, 6.13, 7.27], [8.378, 6.581, 1.077], [8.514, 7.752, 6.238], [3.067, 4.225, 1.688], [6.321, 4.085, 1.507], [8.242, 4.789, 6.615], [1.539, 5.989, 9.702], [7.283, 1.243, 1.643], [7.507, 1.589, 9.692], [2.58, 8.809, 5.968], [10.214, 2.058, 3.411], [5.778, 3.912, 8.455], [5.287, 9.794, 1.662], [5.068, 4.021, 5.034], [8.543, 4.253, 10.376], [4.542, 6.1, 10.25], [4.573, 6.566, 2.78], [3.43, 8.927, 8.924]]}}, "run_times": ["melt and quench on the learned potential PET-MAD-S 1.6 (with VASP's single points, to correct its pressure), 6 runs (99 to 103 atoms): 2,592 to 4,427 s each on 16 vCPUs (AMD EPYC, Intel Xeon).", "r²SCAN+rVV10 relaxation in VASP, 6 runs (99 to 103 atoms): 764 to 1,670 s each on 16 vCPUs (AMD EPYC).", "r²SCAN response to a field in VASP, 4 runs (99 to 103 atoms): 1,421 to 4,575 s each on 16 vCPUs (AMD EPYC, Intel Xeon).", "r²SCAN+rVV10 force constants in VASP, 4 runs (99 to 103 atoms): 1,376 to 1,865 s each on 16 vCPUs (AMD EPYC).", "r²SCAN+rVV10 elastic constants in VASP, 6 runs (99 to 103 atoms): 1,973 to 2,874 s each on 16 vCPUs (AMD EPYC, Intel Xeon).", "HSE06 levels in VASP, 4 runs (99 to 103 atoms): 262 to 398 s each on 16 vCPUs (AMD EPYC, Intel Xeon).", "r²SCAN optical spectrum in VASP, 4 runs (99 to 103 atoms): 1,942 to 2,595 s each on 16 vCPUs (AMD EPYC).", "r²SCAN response to a field in VASP (again, by damped steps, as the Born charges had missed their sum rule) (99 atoms): 3,047 s on 16 vCPUs (AMD EPYC)."]}